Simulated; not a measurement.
{"formula": "SrHfO3", "space_group": "P4mm", "property": "elastic stiffness", "method": {"name": "r²SCAN, from the stresses under strains of about 1% with the atoms relaxed, at 0 K", "program": "dft", "known_error": "In our tests of r²SCAN on semiconductors and insulators without moments, the bulk modulus was typically 6% from the measured one (167 crystals), and the shear modulus 4%, mostly too high (57)."}, "notes": ["The constants are the independent ones, in Voigt's notation, with x along a and y in the plane of a and b.", "The first three moduli are a polycrystal's, as Hill's means of Reuss's and Voigt's bounds, and they give the sound speeds and the Debye temperature. The hydrostatic bulk modulus is a single crystal's, in the limit of zero pressure. The minimum conductivity is Cahill's estimate of what vibrations alone would carry in the same solid fully disordered, at high temperature, and isn't the crystal's.", "An elastically stable crystal can still have unstable vibrations.", "The values leave out spin–orbit coupling.", "The remaining notes are on the crystal's structure and ground state.", "The gap in r²SCAN is typically 20 to 30% too narrow, by our tests."], "caution": "The crystal's structure or ground state is in some doubt; see the notes after the results.", "values": {"bulk_modulus_GPa": 169, "shear_modulus_GPa": 96.0, "young_modulus_GPa": 242, "poisson_ratio": 0.26, "elastically_stable": true, "elastic_constants_GPa": {"C11": 358, "C12": 80.7, "C13": 83.1, "C33": 313, "C44": 74.2, "C66": 87.4}, "density_g_per_cm3": 7.47, "hydrostatic_bulk_modulus_GPa": 168, "bulk_modulus_bounds_GPa": [168, 169], "shear_modulus_bounds_GPa": [92.8, 99.2], "universal_anisotropy_index": 0.35, "bulk_over_shear_modulus": 1.76, "young_moduli_along_x_y_z_GPa": [325, 325, 281], "linear_compressibilities_along_x_y_z_per_TPa": [1.86, 1.86, 2.21], "longitudinal_sound_speed_km_per_s": 6.3, "transverse_sound_speed_km_per_s": 3.59, "mean_sound_speed_km_per_s": 3.99, "debye_temperature_K": 493, "minimum_lattice_thermal_conductivity_W_per_m_K": 1.3}, "measured": ["Measured on SrHfO3 (orthorhombic perovskite, Pnma): Debye temperature 490 K (ceramic, from elastic constants, 91% dense, ultrasonic pulse-echo).", "Measured on SrHfO3 (perovskite, Pnma): Young's modulus 220 GPa (polycrystal, 91% dense).", "Measured on SrHfO3 (perovskite, Pnma): Young's modulus 194 GPa.", "Measured on SrHfO3 (Pnma): Young's modulus 219.8 GPa (polycrystal).", "Measured on SrHfO3 (orthorhombic perovskite, Pnma): density 7.6 g/cm³.", "Measured on SrHfO3 (perovskite): density 7.74 g/cm³ (from unit-cell volume).", "Measured on SrHfO3 (orthorhombic perovskite, Pnma): longitudinal speed of sound 6118 m/s (ceramic, 298 K, 91% dense, ultrasonic pulse-echo).", "Measured on SrHfO3 (orthorhombic perovskite, Pnma): longitudinal speed of sound 6118 m/s, or 6.118 km/s (ceramic, 298 K, 91% dense, ultrasonic pulse-echo).", "Measured on SrHfO3 (orthorhombic perovskite, Pnma): shear modulus 87.9 GPa (ceramic, 298 K, 91% dense, ultrasonic pulse-echo).", "Measured on SrHfO3 (orthorhombic perovskite, Pnma): transverse speed of sound 3531 m/s, or 3.531 km/s (ceramic, 298 K, 91% dense, ultrasonic pulse-echo).", "Measured on SrHfO3 (orthorhombic perovskite, Pnma): transverse speed of sound 3531 m/s (ceramic, 298 K, 91% dense, ultrasonic pulse-echo)."], "structure": {"cell": {"a": 4.118, "c": 4.12}, "sites": [["Sr", "1a", 0, 0, 0], ["Hf", "1b", 0.5, 0.5, 0.4885], ["O", "1b", 0.5, 0.5, 0.9847], ["O", "2c", 0.5, 0, 0.4786]], "relaxed_in": "r²SCAN", "starting_structure": "a calculated one from the Materials Project"}, "ground_state": {"method": "r²SCAN", "program": "dft", "energy_above_hull_meV_per_atom": 39, "magnetic_order": "none"}, "notes_on_the_results": {"notes": ["The remaining notes are on the crystal's structure and ground state.", "The crystal lies 39 meV per atom above another structure of this formula, one from the Materials Project in space group Pnma."]}, "run_times": {"this_property": ["r²SCAN relaxation in a fixed cell for the elastic constants, 5 runs (5 atoms, 250 k-points): from 9 s (1 step) to 23 s (6 steps) on 4 vCPUs (AMD EPYC), summing to 84 s."]}}